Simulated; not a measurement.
{"material": "amorphous Al₆₂B₃₂Mg₆ oxide", "nominal_atomic_percent": {"Al": 25.1, "B": 12.96, "Mg": 2.43, "O": 59.51}, "how_its_cells_were_made": "The learned potential PET-MAD-S 1.6 cooled 6 melts of about 100 atoms (starting temperature 3300 to 3600 K) at 90 to 99 K/ps, with its pressure corrected to DFT's, to 45% of their starting temperature, and then to 300 K in a few ps. VASP, in r²SCAN+rVV10 without spin, then relaxed each glass's atoms and volume at 0 K. Springs kept the hot anions from pairing. So fast a quench leaves more disorder than a real glass has, and the composition may really crystallise or unmix.", "cell": "Number 1 of 6. One cell's values scatter about the glass's.", "atoms_in_the_cell": {"Al": 25, "B": 13, "Mg": 2, "O": 59}, "structure": {"method": "A learned potential's quench, last relaxed in r²SCAN+rVV10 by our DFT code.", "cubic_cell_side_angstrom": 10.185, "positions_angstrom": {"Al": [[4.49, 4.89, 0.31], [9.02, 6.74, 9.48], [4.29, 0.78, 0.0], [4.45, 7.94, 1.2], [7.26, 5.9, 1.97], [2.71, 4.86, 7.37], [0.2, 6.62, 5.79], [1.92, 1.63, 7.01], [7.39, 8.6, 6.31], [4.63, 2.79, 7.92], [7.68, 1.0, 0.68], [7.09, 2.41, 6.01], [8.72, 4.9, 4.22], [4.79, 4.06, 2.74], [7.58, 2.77, 3.25], [0.59, 1.92, 4.16], [9.99, 3.61, 6.48], [2.61, 9.25, 5.31], [2.25, 2.63, 1.21], [9.92, 3.4, 2.0], [3.24, 6.11, 4.93], [4.74, 7.55, 6.85], [0.36, 1.41, 9.76], [8.82, 1.0, 7.73], [5.6, 4.56, 5.73]], "B": [[7.02, 5.99, 7.48], [9.6, 8.44, 7.95], [3.36, 8.6, 9.08], [0.84, 4.89, 8.96], [1.37, 9.06, 0.23], [5.47, 1.27, 2.18], [6.76, 0.22, 4.09], [8.49, 7.57, 4.09], [7.34, 8.17, 1.08], [3.53, 10.03, 2.86], [1.12, 5.68, 3.17], [5.83, 0.33, 7.65], [0.08, 9.15, 4.27]], "Mg": [[9.66, 8.78, 1.44], [1.81, 6.13, 0.72]], "O": [[4.9, 3.99, 9.12], [8.3, 7.09, 0.98], [8.29, 4.49, 2.35], [0.5, 1.21, 8.02], [5.75, 2.57, 2.77], [3.53, 3.85, 1.49], [7.69, 6.57, 3.59], [0.58, 2.92, 0.43], [2.78, 1.64, 10.04], [4.89, 1.05, 8.41], [7.8, 9.42, 1.0], [7.12, 3.93, 4.67], [0.85, 4.92, 2.05], [0.51, 4.07, 7.96], [8.72, 2.44, 6.68], [4.31, 9.14, 10.02], [0.03, 0.29, 4.24], [1.83, 5.73, 6.05], [7.6, 6.36, 8.63], [2.19, 5.22, 9.06], [6.79, 4.77, 7.04], [8.8, 9.39, 7.24], [3.73, 7.83, 5.4], [5.91, 1.25, 0.72], [7.31, 1.42, 4.51], [2.67, 0.15, 6.63], [9.31, 5.09, 5.92], [3.7, 8.76, 2.48], [5.39, 2.87, 6.31], [2.37, 6.13, 3.4], [1.34, 2.36, 2.68], [9.44, 8.44, 9.3], [9.31, 8.47, 3.38], [3.78, 6.47, 0.6], [1.21, 7.96, 1.02], [2.09, 9.05, 9.26], [6.17, 7.64, 1.46], [8.46, 1.99, 1.88], [0.02, 5.56, 9.82], [6.89, 9.27, 4.79], [1.06, 2.55, 5.72], [4.25, 5.59, 6.6], [4.56, 4.91, 4.26], [0.99, 8.4, 4.98], [0.66, 10.18, 0.62], [6.96, 1.03, 7.29], [4.02, 0.92, 2.0], [6.47, 7.05, 6.67], [0.04, 7.37, 7.43], [0.05, 6.0, 3.97], [5.78, 5.03, 1.61], [8.7, 7.6, 5.43], [2.91, 0.18, 3.98], [9.44, 3.15, 3.89], [3.71, 7.68, 8.21], [5.76, 9.23, 7.23], [6.1, 0.21, 2.89], [8.7, 1.24, 9.48], [2.97, 3.06, 7.4]]}}, "density": {"method": "The volume that VASP's r²SCAN+rVV10 gave after the learned potential's quench.", "known_error": "It was 4% from the measured density (root mean square) in 45 oxide glasses and dense films.", "g_per_cm3": 2.84}, "thermal_conductivity": {"method": "Calculated by the harmonic theory of Allen and Feldman, in r²SCAN+rVV10 without spin, by our plane-wave PAW DFT code. That relaxed the cell's atoms again at its volume, to 0.003 eV/Å, and found its force constants by perturbation theory, at 500 eV and Γ. They were interpolated to 4×4×4 wavevectors, with the long-ranged forces of the Born charges. A mode's diffusivity sums its couplings to the others by the heat flux, and we gave that sum's delta function a Gaussian's standard deviation of 1.7 meV, which is four spacings of the lower half of the modes. The modes have Bose–Einstein statistics, and the structure is frozen at every temperature. Anharmonicity, the long free paths of sound waves, any electrons' heat and a film's interfaces are left out.", "known_error": "It usually reads low, and it failed its check on films. For about 55 bulk oxide glasses at room temperature, it gave a median 0.8 of the measured value, and 0.65 to 1.1 for eight in ten. About a quarter of those were measured as diffusivities, which we multiplied by our own heat capacities. For 19 oxide and nitride films the median was 0.8 too, but that range was 0.5 to 1.6, and it predicted the changes between one laboratory's films no better than assuming none. In–Zn and In–Ga–Zn oxides read 0.45 to 0.75, and no oxide of Hf or Zr could be checked. Other temperatures are nearly unchecked, and the cold values can be much lower still, as Si₃N₄'s was at 100 K.", "at_300_k_w_per_m_k": 1.14, "along_x_y_and_z_at_300_k_w_per_m_k": [1.22, 1.12, 1.09], "by_temperature_w_per_m_k": {"100 K": 0.475, "150 K": 0.723, "200 K": 0.908, "250 K": 1.04, "300 K": 1.14, "400 K": 1.27, "500 K": 1.35, "600 K": 1.4}}, "dielectric_response": {"method": "Perturbation theory in r²SCAN+rVV10 by our DFT code, on a shifted 2×2×2 mesh, with the ions' part from the harmonic modes at Γ. One soft mode can dominate that part in a cell.", "known_error": "These weren't themselves checked against measurements. In 356 oxide cells both constants were a median 2% above those of a method in VASP, whose static constant erred by about 25% against measured oxides. That one was 1.6 to 1.8 times too high for five of nine films with much La or Zr, and only 0.4 to 0.6 of the four highest measured constants, those of Nb₂O₅, SrTa₂O₆, LaLuO₃ and a bismuth borate.", "electronic_dielectric_constant": 2.64, "static_dielectric_constant": 8.4, "mean_born_charges_e": {"Al": 2.81, "B": 2.17, "Mg": 2.05, "O": -1.74}}, "run_times": ["r²SCAN+rVV10 relaxation, perturbation theory with a field and Allen–Feldman sums in our DFT code (99 atoms): 306 s on 16 vCPUs (AMD EPYC)."]}